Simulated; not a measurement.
{"step": "MoO3* → MoO2* + O*", "face": "Mo(321)", "about": "Part of a network of reactions for the thermal atomic layer deposition of Mo on itself. The slab was cut from the crystal at rev-vdW-DF2's lattice (a = 3.149 Å), and is 8.2 Å thick, with its lowest 45% of atoms held. It has narrow (110) terraces, between close-packed steps. In rev-vdW-DF2's tests of this slab with Cl, CO and an adatom, a finer k-mesh than the energies' moved an energy of adsorption by up to 0.02 eV (0.9%), a wider cell (where the site was the same) by 0.010 eV (0.5%), and more held layers by 0.007 eV (0.4%), where the percentages are of those energies' mean size.", "method": "Plane-wave PAW DFT in our DFT code. rev-vdW-DF2 made the structures and vibrations, from starts that learned potentials proposed, and r²SCAN+rVV10, optB88-vdW and RPBE are single points on those structures. optB88-vdW is close kin to rev-vdW-DF2, so their agreement shows little, and RPBE has no dispersion, so it binds large fragments too weakly. A star marks what is adsorbed. Each fragment is alone in its cell on a clean face, where a film that grows is crowded and rough. Energies are electronic, with no zero-point energy unless they say so. The slab is Mo66, with its lowest 30 atoms held, in a cell of 1.11 nm² by 22.5 Å, with a dipole correction. Its k-mesh is 2×2 shifted for structures and 3×3 for energies, which are extrapolated from a Gaussian smearing of 0.2 eV. Each energy had a search for lower electronic states. rev-vdW-DF2's also tested for a magnet, and the other methods have spin only where it found one. Wavenumbers are with the slab held still, so by the reduced mass the stretch of a bond to one of its atoms is too low, by up to about half where that atom is much the lighter. Reactants and products are each at their lowest found, and apart, from runs that aren't among those timed here. Free molecules and solids were relaxed in rev-vdW-DF2 too, in cells and meshes of their own, and each method has one cutoff for them and the slab. Atoms count as bonded within 1.22 times the sum of their covalent radii plus 0.1 Å, and hollows of different stacking aren't told apart.", "search": "The learned potential PET-MAD began 18 scans and 40 guesses with the bonds half made, and refined the lowest, which it also tried at 24 other places. Another learned potential climbed from 32 copies of the lowest tops. DFT tried 1 of the lowest paths, and a lower one may exist. Moves between sites and conformers are taken to be faster than the step. One calculator jumped between all these structures, which is the likely cause of any warning on its trajectory's energy.", "known_errors": ["Against 15 barriers of small molecules on Ru, Rh, Ir and NiAl, derived from measurements (three are those of functionals that match molecular beams, one of them RPBE), the mean absolute error was 0.41 eV (46% of the mean size) in rev-vdW-DF2, 0.50 (55%) in r²SCAN+rVV10, 0.35 (39%) in optB88-vdW and 0.16 (18%) in RPBE. On average rev-vdW-DF2 put the 7 from the gas 0.56 eV (77%) too low, the 5 splittings on the surface 0.29 eV (31%) too low and the 3 recombinations 0.28 eV (22%) too high. In rev-vdW-DF2, 29 differences between them of over 0.2 eV (0.87 on average) were 58% off, and 86% had the right sign. So rev-vdW-DF2 missed our pass mark (0.2 eV and 25%, with differences under 50% off and 85% right in sign). RPBE met it. Trends between faces are barely tested. No measured case had a halogen, a precursor or a large ligand, or was on Mo or a silicide.", "In all 26 whole reactions that were checked against tabulated enthalpies (of metal halides, carbonyls and RuO₄), all four methods put the way from the gaseous precursor to the film too far uphill, by a mean 1.6 to 1.9 eV a molecule (47% to 57% of the mean size). Their spread doesn't show this error, and how it's shared among the steps is unknown.", "A random 162 steps were searched again on PET-MAD alone, about three times as hard and from another seed. In rev-vdW-DF2 its top was over 0.1 eV lower (about 14% of a typical barrier) in 24, and that much higher in 11. Only 10 of the lower ones were converged saddles that lead to the products, and those were at most 0.5 eV lower.", "As a test of the program alone, VASP made r²SCAN+rVV10 single points on the same structures for 1099 steps of smaller fragments without spin. Its barriers differed from our DFT code's by a mean 0.004 eV (0.6% of their mean size), and by at most 0.03."], "outcome": "The top is a saddle that was converged on DFT's forces, with a negative curvature along its mode. DFT relaxations from its two sides gave the structures before and after it. Those could stop at 0.05 eV/Å, so either may be a shelf and no true minimum.", "top_above_the_reactants_eV": {"rev-vdW-DF2": 0.15, "r²SCAN+rVV10": 0.09, "optB88-vdW": 0.23, "RPBE": 0.46, "range": "0.37 eV, 159% of their mean size (0.14 eV without RPBE)"}, "top_above_the_free_molecule_eV": {"rev-vdW-DF2": -7.22, "r²SCAN+rVV10": -7.89, "optB88-vdW": -7.12, "RPBE": -5.42, "range": "2.47 eV, 36% of their mean size (0.77 eV without RPBE)", "signs": "agree"}, "reaction_energy_eV": {"rev-vdW-DF2": -0.92, "r²SCAN+rVV10": -1.06, "optB88-vdW": -0.85, "RPBE": -0.69, "range": "0.37 eV, 42% of their mean size (0.21 eV without RPBE)", "signs": "agree"}, "rates": {"about": "By transition-state theory, at kT/h over the highest in free energy of the top and the two sides, with no tunnelling, diffusion or count of equivalent paths. Where two fragments meet, a constant is per site, and is to be multiplied by both coverages. The adsorbate's atoms vibrate harmonically on a rigid slab, with imaginary modes and those under 50 cm⁻¹ raised to that, which understates the entropy of what is loosely bound.", "°C": [200, 300, 400], "forward": {"rev-vdW-DF2_zero_point_change_to_the_top_eV": -0.03, "rev-vdW-DF2_prefactor_over_the_top_at_300_°C_per_s": "3.5e+12", "log10_rate_constant_per_s": {"rev-vdW-DF2": [11.2, 11.5, 11.6], "r²SCAN+rVV10": [11.9, 12.1, 12.2], "optB88-vdW": [10.4, 10.8, 11.1], "RPBE": [7.9, 8.8, 9.4], "range": [4.0, 3.3, 2.8], "range_without_RPBE": [1.5, 1.3, 1.1]}}, "backward": {"rev-vdW-DF2_zero_point_change_to_the_top_eV": -0.02, "rev-vdW-DF2_prefactor_over_the_top_at_300_°C_per_s": "5.7e+12", "log10_rate_constant_per_s": {"rev-vdW-DF2": [1.5, 3.5, 4.9], "r²SCAN+rVV10": [0.8, 2.9, 4.4], "optB88-vdW": [1.4, 3.4, 4.8], "RPBE": [0.7, 2.9, 4.4], "range": [0.8, 0.6, 0.5], "range_without_RPBE": [0.7, 0.6, 0.5]}}, "from_the_gas": {"about": "Of an ideal gas that is trapped at every collision, and then either leaves or takes this step, on 15 sites a nm².", "collisions_per_site_and_s_at_10_Pa": [6700.0, 6100.0, 5600.0], "log10_chance_per_collision": {"rev-vdW-DF2": [0.0, 0.0, 0.0], "r²SCAN+rVV10": [0.0, 0.0, 0.0], "optB88-vdW": [0.0, 0.0, 0.0], "RPBE": [0.0, 0.0, 0.0], "range": [0.0, 0.0, 0.0], "range_without_RPBE": [0.0, 0.0, 0.0]}}}, "in_rev-vdW-DF2": {"apart": {"MoO3*": "Mo to 6 Mo; O to 1 Mo (×2); O to 2 Mo", "MoO2*": "Mo to 6 Mo; O to 3 Mo; O to 2 Mo", "O*": "O to 3 Mo"}, "along_the_path": {"before": {"eV_against_the_top_on_the_structures_mesh": -0.01, "parting_Mo1–O3_Å": 2.2, "bonded": "Mo to 6 Mo; O to 2 Mo (×2); O to 3 Mo"}, "top": {"eV_against_the_top_on_the_structures_mesh": 0.0, "parting_Mo1–O3_Å": 2.34, "bonded": "Mo to 6 Mo; O to 2 Mo (×2); O to 3 Mo"}, "after": {"eV_against_the_top_on_the_structures_mesh": -0.2, "parting_Mo1–O3_Å": 3.01, "bonded": "Mo to 6 Mo; O to 2 Mo; O to 3 Mo (×2)"}}, "at_the_top": {"bonds_to_the_slab_Å": {"Mo1–Mo(s)": [2.48, 2.74, 2.77, 2.89, 3.04, 3.1], "O2–Mo(s)": [2.04, 2.08], "O3–Mo(s)": [2.06, 2.1, 2.19], "O4–Mo(s)": [2.12, 2.13]}, "own_bonds_Å": {"Mo1–O2": 2.01, "Mo1–O3": 2.34, "Mo1–O4": 1.94}, "bader_charge_e": -2.31, "bader_charges_e": {"Mo1": 0.98, "O2": -1.08, "O3": -1.1, "O4": -1.11}, "work_function_eV": {"clean": 4.45, "with_it": 4.52}, "d_band_centre_of_the_bonded_atoms_when_clean_eV": -0.19, "largest_move_of_a_slab_atom_Å": 0.2, "wavenumbers_cm-1": "53i 127 195 213 262 294 330 348 405 461 530 533", "structure_Å": "Mo1 0.00 0.00 0.80; O2 -1.56 -1.04 1.52; O3 0.83 -2.19 0.72; O4 1.01 1.65 0.93; Mo(s) -0.91 0.30 -1.48; Mo(s) 1.15 -1.55 -1.35; Mo(s) 2.14 0.84 -0.69; Mo(s) 0.07 2.77 -0.61; Mo(s) -2.94 -0.45 0.14; Mo(s) -1.10 -2.43 0.03; Mo(s) 1.13 -4.15 0.04"}}, "notes": ["No barrier was sought between the gas and its adsorbed state."], "run_times": ["a search for a fragment's poses with the learned potential PET-MAD (70 atoms): 359 s on 16 vCPUs (AMD EPYC).", "a search for a step's saddles with the learned potential PET-MAD (70 atoms): 622 s on 16 vCPUs (AMD EPYC).", "rev-vdW-DF2 search for a saddle and its ends in our DFT code, with the learned potential PET-MAD choosing the steps (70 atoms): 582 s on 16 vCPUs (AMD EPYC).", "rev-vdW-DF2 relaxation of a slab in our DFT code (66 atoms): 29 s on 16 vCPUs (AMD EPYC).", "rev-vdW-DF2 single point on a slab in our DFT code, with a search for lower electronic states, 3 runs (66 to 70 atoms): 15 to 380 s each on 16 vCPUs (AMD EPYC).", "r²SCAN+rVV10 single point on a slab in our DFT code, with a search for lower electronic states, 2 runs (66 to 70 atoms): 109 to 176 s each on 16 vCPUs (AMD EPYC).", "optB88-vdW single point on a slab in our DFT code, with a search for lower electronic states, 2 runs (66 to 70 atoms): 31 to 66 s each on 16 vCPUs (AMD EPYC).", "RPBE single point on a slab in our DFT code, with a search for lower electronic states, 2 runs (66 to 70 atoms): 29 to 53 s each on 16 vCPUs (AMD EPYC).", "searches for saddles and their ends with a learned potential, and not DFT (70 atoms): 20 s on one shared H100.", "rev-vdW-DF2 force constants of an adsorbate by finite differences in our DFT code (70 atoms): 412 s on 16 vCPUs (AMD EPYC)."]}